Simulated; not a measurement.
{"formula": "La6MgFe2", "space_group": "Immm", "property": "orbital make-up of the electronic states", "method": {"name": "r²SCAN, with Löwdin's projections of the states", "program": "our DFT code", "known_error": "In our tests on 61 crystals, our DFT code and VASP agreed within 0.05 eV on a centre and 1 point on a share nine times in ten, but another choice of orbitals often changes a share by 10 to 60% of itself, and typically moves a centre by 0.1 eV, or by 0.3 for an early metal's d and 0.7 for a metal's p."}, "notes": ["Our DFT code projects the states on free atoms' orbitals, made orthogonal by Löwdin's method, and our own script averages over energy, so counts and shares are approximate.", "A shell's centre is the mean energy of the middle 80% of its filled states, over all its element's atoms, and its marks are the means around their 10% and 90% points. Its count includes its share of the bonds, so a formally empty shell has one too.", "Energies are from the Fermi level, and states are counted down to −12 eV, or −17 for La 5d. A shell may have gaps between its marks, so its centre is a mean and needn't be a level. Weight in a distant band can pull a mark far out, and the centre too.", "Densities of states are of both spins, and are converged to about 5%, except beside narrow peaks and in dips. Those at the Fermi level are averaged over about 0.1 eV, so beside a steep edge they take in its tail.", "The rest of the states lies in shells that aren't named, such as most elements' outer s, or in no orbital, as between the atoms. Most metals' empty p shells aren't projected on, so their neighbours' counts and shares take in part of that weight.", "The d shell of La is wide enough to take in part of the neighbours' states, so its weight in the filled states and at the Fermi level can be too high.", "The f shell of La is empty in the free atom, so its count is mixed in from other states, and its weight in the filled states and at the Fermi level depends much on the projection.", "The remaining notes are on the crystal's structure and ground state.", "r²SCAN puts the magnetic metals Cr, Fe and Co too low in energy beside many of their compounds, so one that has been made can seem unstable, most of all where that element is among its competing phases.", "r²SCAN can give a metal moments that are too large, or that the real one lacks, and can choose the wrong order."], "structure": {"cell": {"a": 10.21, "b": 10.104, "c": 10.748}, "sites": [["La", "8l", 0, 0.213, 0.2296], ["La", "8m", 0.3025, 0, 0.3119], ["La", "8n", 0.2856, 0.1843, 0], ["Mg", "2a", 0, 0, 0], ["Mg", "2c", 0.5, 0.5, 0], ["Fe", "4g", 0, 0.3803, 0], ["Fe", "4j", 0.5, 0, 0.1076]], "relaxed_in": "r²SCAN", "starting_structure": "a calculated one from the Alexandria database"}, "values": {"filled_shells": {"La 5d": {"electrons_per_atom": 2.4, "centre_eV": -1.21, "lower_mark_eV": -2.9, "upper_mark_eV": -0.3}, "La 4f": {"electrons_per_atom": 0.1, "centre_eV": -0.87, "lower_mark_eV": -2.5, "upper_mark_eV": -0.1}, "Fe 3d": {"electrons_per_atom": 6.7, "centre_eV": -2.38, "lower_mark_eV": -3.5, "upper_mark_eV": -0.7}}, "states_at_the_fermi_level_per_eV_per_atom": 0.86, "mean_states_per_eV_per_atom_in_ranges_from_the_fermi_level": {"−1.5 to 0 eV": 1.24, "−0.3 to 0 eV": 0.99, "0 to 0.3 eV": 0.99, "0 to 1.5 eV": 1.57}, "shares_at_the_fermi_level_percent": {"La 5d": 62, "Fe 3d": 15, "La 4f": 7, "the rest": 17}, "states_at_the_fermi_level_per_eV_per_atom_of_its_element": {"La 5d": 0.79, "La 4f": 0.088, "Fe 3d": 0.56}}, "ground_state": {"method": "r²SCAN", "program": "our DFT code", "energy_above_hull_meV_per_atom": 103, "magnetic_order": "ferrimagnetic"}, "notes_on_the_results": {"notes": ["Within 1.5 eV of the Fermi level the density of states, per eV and atom and averaged over about 0.1 eV, is highest (2.14) at +1.45 eV. Within 1.5 eV of the Fermi level it is lowest (0.85) at +0.05 eV."]}, "run_times": {"this_property": ["Our DFT code, r²SCAN single point with density of states (18 atoms, 5×5×5 k-mesh, 9×9×9 k-mesh for the density of states, spin-polarised): 5.5 min on 16 vCPUs (Intel Xeon)."]}}